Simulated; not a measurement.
{"formula": "LiCdPO4", "space_group": "Pna2_1", "property": "phonon spectrum", "method": {"name": "harmonic phonons by finite displacements in r²SCAN", "program": "The DFT code for the forces and phonopy 4.13 for the interpolation, with our own scripts for the force constants and sums", "known_error": "In our tests of r²SCAN on insulators without moments, the highest optical frequency at Γ, without any longitudinal shift, was typically 1.3% from the measured one (91 crystals) and the entropy at 298 K 1.2% (62), with nine in ten within about 6 and 4%, but one soft polar mode was 30% too low."}, "notes": ["The force constants are from frozen waves at 12 distinct wavevectors, on a superlattice that is at least 12 Å across.", "The LO–TO splitting is from Born charges and ε∞ found by perturbation theory with r²SCAN.", "The optical frequencies at Γ are without the shift of the longitudinal modes.", "The sums over the modes are given whether or not the crystal survives to each temperature, and leave out anharmonicity and thermal expansion.", "An instability between the calculated wavevectors could be missed, as could a weak one to a uniform strain.", "The Debye temperature is that of a Debye spectrum with the same mean frequency, and can lie far from the usual one, which rests on the sound waves.", "The dispersion's lines are in the reciprocal axes of the conventional cell, and run from Γ up to the wave that doubles the primitive cell. A point with * is interpolated, which is least sure for the lowest branches, and can make a real mode imaginary. At ζ = 0 the longitudinal modes have their shift for that direction.", "Wavevectors q are in the reciprocal axes of the conventional cell.", "The remaining notes are on the crystal's structure and ground state.", "The gap in r²SCAN is typically 20 to 30% too narrow, by our tests."], "values": {"has_imaginary_modes": false, "highest_frequency_cm-1": 1156, "optical_frequencies_at_gamma_cm-1": [65, 72, 77, 93, 94, 111, 115, 118, 120, 121, 123, 130, 139, 144, 147, 158, 160, 185, 186, 186, 202, 204, 209, 215, 215, 226, 235, 241, 244, 248, 254, 254, 267, 271, 272, 291, 298, 301, 323, 331, 332, 409, 416, 417, 424, 427, 437, 438, 440, 455, 457, 479, 482, 542, 545, 558, 561, 562, 572, 573, 574, 611, 617, 619, 620, 933, 934, 937, 938, 939, 944, 976, 982, 985, 999, 1017, 1059, 1066, 1077, 1089, 1121], "highest_longitudinal_frequency_at_gamma_cm-1": 1156, "frequencies_at_zone_boundary_cm-1": {"q = (1/2, 0, 0)": [41, 41, 44, 44, 76, 76, 91, 91, 99, 99, 120, 120, 127, 127, 141, 141, 145, 145, 164, 164, 178, 178, 197, 197, 200, 200, 223, 223, 241, 241, 246, 246, 252, 252, 262, 262, 281, 281, 296, 296, 316, 316, 332, 332, 414, 414, 417, 417, 435, 435, 438, 438, 463, 463, 482, 482, 544, 544, 562, 562, 572, 572, 575, 575, 613, 613, 625, 625, 934, 934, 938, 938, 941, 941, 979, 979, 991, 991, 1063, 1063, 1077, 1077, 1122, 1122], "q = (1/2, 0, 1/2)": [64, 64, 64, 64, 90, 90, 90, 90, 113, 113, 113, 113, 141, 141, 141, 141, 174, 174, 174, 174, 187, 187, 187, 187, 208, 208, 208, 208, 229, 229, 229, 229, 263, 263, 263, 263, 291, 291, 291, 291, 309, 309, 309, 309, 419, 419, 419, 419, 455, 455, 455, 455, 462, 462, 462, 462, 550, 550, 550, 550, 573, 573, 573, 573, 617, 617, 617, 617, 934, 934, 934, 934, 967, 967, 967, 967, 1042, 1042, 1042, 1042, 1082, 1082, 1082, 1082], "q = (0, 0, 1/2)": [65, 65, 67, 67, 85, 85, 96, 96, 108, 108, 116, 116, 137, 137, 142, 142, 167, 167, 179, 179, 184, 184, 192, 192, 207, 207, 213, 213, 229, 229, 234, 234, 251, 251, 271, 271, 287, 287, 291, 291, 309, 309, 309, 309, 417, 417, 424, 424, 444, 444, 460, 460, 460, 460, 468, 468, 548, 548, 554, 554, 572, 572, 574, 574, 616, 616, 618, 618, 933, 933, 934, 934, 958, 958, 982, 982, 1034, 1034, 1045, 1045, 1078, 1078, 1087, 1087], "q = (0, 1/2, 0)": [69, 69, 82, 82, 85, 85, 93, 93, 106, 106, 126, 126, 132, 132, 136, 136, 154, 154, 173, 173, 179, 179, 182, 182, 193, 193, 203, 203, 233, 233, 246, 246, 248, 248, 269, 269, 273, 273, 279, 279, 291, 291, 314, 314, 416, 416, 426, 426, 450, 450, 454, 454, 467, 467, 497, 497, 535, 535, 548, 548, 569, 569, 580, 580, 606, 606, 628, 628, 933, 933, 940, 940, 955, 955, 963, 963, 1000, 1000, 1030, 1030, 1103, 1103, 1135, 1135], "q = (1/2, 1/2, 1/2)": [74, 74, 81, 81, 96, 96, 103, 103, 120, 120, 127, 127, 132, 132, 139, 139, 168, 168, 169, 169, 178, 178, 189, 189, 213, 213, 216, 216, 231, 231, 239, 239, 255, 255, 258, 258, 274, 274, 276, 276, 294, 294, 296, 296, 429, 429, 431, 431, 438, 438, 443, 443, 473, 473, 475, 475, 546, 546, 546, 546, 574, 574, 574, 574, 615, 615, 615, 615, 934, 934, 934, 934, 977, 977, 979, 979, 1012, 1012, 1012, 1012, 1114, 1114, 1115, 1115], "q = (1/2, 1/2, 0)": [75, 75, 80, 80, 84, 84, 89, 89, 116, 116, 121, 121, 132, 132, 135, 135, 155, 155, 175, 175, 179, 179, 180, 180, 195, 195, 200, 200, 233, 233, 246, 246, 254, 254, 269, 269, 272, 272, 275, 275, 290, 290, 314, 314, 415, 415, 426, 426, 447, 447, 452, 452, 479, 479, 490, 490, 535, 535, 549, 549, 569, 569, 580, 580, 606, 606, 628, 628, 933, 933, 940, 940, 955, 955, 963, 963, 1012, 1012, 1018, 1018, 1103, 1103, 1135, 1135], "q = (0, 1/2, 1/2)": [76, 76, 83, 83, 90, 90, 112, 112, 114, 114, 125, 125, 135, 135, 139, 139, 161, 161, 174, 174, 177, 177, 190, 190, 209, 209, 222, 222, 227, 227, 240, 240, 249, 249, 267, 267, 273, 273, 276, 276, 291, 291, 299, 299, 428, 428, 432, 432, 437, 437, 443, 443, 469, 469, 478, 478, 544, 544, 548, 548, 573, 573, 574, 574, 612, 612, 617, 617, 934, 934, 935, 935, 976, 976, 979, 979, 998, 998, 1026, 1026, 1111, 1111, 1117, 1117]}, "dispersion_cm-1": {"(ζ, 0, 0)": {"ζ = 0": [0, 0, 0, 65, 72, 77, 93, 94, 115, 117, 118, 121, 121, 124, 130, 139, 144, 147, 158, 160, 185, 186, 186, 204, 204, 209, 215, 226, 235, 241, 244, 244, 254, 254, 257, 271, 272, 291, 298, 299, 301, 323, 331, 332, 409, 416, 417, 424, 427, 437, 438, 440, 455, 468, 482, 484, 542, 545, 561, 562, 572, 573, 573, 577, 611, 617, 620, 628, 934, 934, 937, 938, 939, 944, 976, 982, 985, 999, 1059, 1066, 1077, 1079, 1121, 1122], "ζ = 1/4*": [22, 23, 39, 60, 61, 86, 90, 92, 108, 109, 119, 120, 125, 125, 133, 139, 144, 150, 160, 163, 179, 183, 194, 200, 202, 204, 219, 225, 239, 242, 244, 245, 253, 254, 258, 268, 274, 290, 293, 298, 308, 321, 332, 332, 410, 417, 417, 420, 431, 437, 437, 439, 458, 467, 482, 483, 543, 545, 561, 562, 572, 572, 574, 576, 612, 615, 622, 627, 934, 934, 938, 938, 940, 943, 977, 981, 987, 996, 1060, 1065, 1077, 1078, 1122, 1122], "ζ = 1/2": [41, 41, 44, 44, 76, 76, 91, 91, 99, 99, 120, 120, 127, 127, 141, 141, 145, 145, 164, 164, 178, 178, 197, 197, 200, 200, 223, 223, 241, 241, 246, 246, 252, 252, 262, 262, 281, 281, 296, 296, 316, 316, 332, 332, 414, 414, 417, 417, 435, 435, 438, 438, 463, 463, 482, 482, 544, 544, 562, 562, 572, 572, 575, 575, 613, 613, 625, 625, 934, 934, 938, 938, 941, 941, 979, 979, 991, 991, 1063, 1063, 1077, 1077, 1122, 1122]}, "(0, ζ, 0)": {"ζ = 0": [0, 0, 0, 65, 72, 77, 93, 94, 111, 115, 118, 120, 121, 123, 130, 139, 144, 158, 159, 160, 185, 186, 192, 202, 204, 209, 215, 216, 226, 241, 244, 248, 248, 254, 254, 267, 271, 272, 297, 301, 303, 323, 331, 367, 409, 416, 417, 424, 427, 437, 438, 440, 457, 458, 479, 531, 542, 545, 558, 561, 563, 572, 573, 574, 611, 619, 620, 636, 933, 934, 937, 938, 939, 944, 976, 982, 985, 999, 1017, 1066, 1077, 1089, 1106, 1156], "ζ = 1/4": [43, 46, 75, 77, 80, 85, 91, 93, 102, 109, 118, 125, 126, 129, 139, 140, 155, 157, 171, 174, 180, 182, 191, 193, 198, 201, 208, 212, 217, 220, 244, 245, 249, 258, 262, 264, 269, 272, 288, 292, 296, 309, 326, 340, 413, 417, 421, 425, 439, 444, 445, 449, 461, 463, 486, 514, 538, 540, 553, 555, 567, 573, 576, 577, 609, 612, 623, 633, 933, 934, 939, 939, 943, 950, 969, 976, 989, 1004, 1013, 1063, 1090, 1099, 1110, 1150], "ζ = 1/2": [69, 69, 82, 82, 85, 85, 93, 93, 106, 106, 126, 126, 132, 132, 136, 136, 154, 154, 173, 173, 179, 179, 182, 182, 193, 193, 203, 203, 233, 233, 246, 246, 248, 248, 269, 269, 273, 273, 279, 279, 291, 291, 314, 314, 416, 416, 426, 426, 450, 450, 454, 454, 467, 467, 497, 497, 535, 535, 548, 548, 569, 569, 580, 580, 606, 606, 628, 628, 933, 933, 940, 940, 955, 955, 963, 963, 1000, 1000, 1030, 1030, 1103, 1103, 1135, 1135]}, "(0, 0, ζ)": {"ζ = 0": [0, 0, 0, 70, 72, 77, 94, 94, 111, 115, 118, 120, 123, 130, 139, 144, 147, 149, 160, 167, 186, 186, 186, 202, 204, 209, 215, 215, 229, 235, 243, 244, 248, 254, 261, 267, 271, 272, 291, 298, 301, 331, 331, 332, 409, 417, 424, 427, 428, 437, 440, 455, 457, 477, 479, 482, 545, 555, 558, 561, 562, 572, 573, 574, 611, 617, 619, 620, 933, 934, 938, 938, 944, 976, 982, 985, 999, 1017, 1047, 1059, 1066, 1077, 1089, 1121], "ζ = 1/4*": [32, 38, 69, 75, 77, 86, 92, 96, 99, 112, 113, 115, 127, 143, 144, 144, 149, 158, 173, 175, 183, 185, 187, 197, 203, 213, 213, 214, 229, 236, 236, 238, 244, 259, 262, 271, 276, 282, 285, 295, 302, 321, 324, 325, 411, 422, 423, 424, 431, 444, 447, 453, 459, 474, 474, 474, 543, 554, 557, 558, 566, 572, 574, 574, 613, 617, 618, 619, 931, 933, 937, 937, 951, 966, 982, 984, 1020, 1023, 1043, 1056, 1070, 1078, 1086, 1108], "ζ = 1/2": [65, 65, 67, 67, 85, 85, 96, 96, 108, 108, 116, 116, 137, 137, 142, 142, 167, 167, 179, 179, 184, 184, 192, 192, 207, 207, 213, 213, 229, 229, 234, 234, 251, 251, 271, 271, 287, 287, 291, 291, 309, 309, 309, 309, 417, 417, 424, 424, 444, 444, 460, 460, 460, 460, 468, 468, 548, 548, 554, 554, 572, 572, 574, 574, 616, 616, 618, 618, 933, 933, 934, 934, 958, 958, 982, 982, 1034, 1034, 1045, 1045, 1078, 1078, 1087, 1087]}}, "density_of_states": {"bin_width_cm-1": 100, "percent_of_modes": [9, 21, 20, 3, 14, 10, 5, 0, 0, 10, 6, 3]}, "mean_frequency_cm-1": 436, "mean_frequency_by_element_cm-1": {"Li": 317, "Cd": 129, "P": 633, "O": 494}, "debye_temperature_of_the_mean_frequency_K": 837, "widest_gap_cm-1": 295, "branch_groups": [{"branches": 44, "range_cm-1": [0, 367], "kinetic_energy_percent": {"O": 45, "Cd": 27, "Li": 18}}, {"branches": 20, "range_cm-1": [409, 580], "kinetic_energy_percent": {"O": 71, "Li": 19}}, {"branches": 4, "range_cm-1": [606, 636], "kinetic_energy_percent": {"O": 79, "P": 18}}, {"branches": 16, "range_cm-1": [931, 1156], "kinetic_energy_percent": {"O": 67, "P": 32}}], "zero_point_energy_meV_per_atom": 81.1, "vibrational_free_energy_meV_per_atom": {"50 K": 81, "100 K": 79, "200 K": 70, "298 K": 54, "600 K": -28, "1000 K": -190}, "vibrational_entropy_J_per_K_mol_atoms": {"50 K": 1.4, "100 K": 5.1, "200 K": 12.6, "298 K": 18.8, "600 K": 32.8, "1000 K": 44.5}, "isochoric_heat_capacity_J_per_K_mol_atoms": {"50 K": 3.1, "100 K": 7.8, "200 K": 13.9, "298 K": 17.4, "600 K": 22.1, "1000 K": 23.8}, "isochoric_specific_heat_at_298_K_J_per_g_K": 0.568, "mean_on_site_force_constant_N_per_m": {"Li": 48, "Cd": 148, "P": 992, "O": 321}, "rms_displacement_along_one_axis_at_298_K_Å": {"Li": 0.149, "Cd": 0.087, "P": 0.078, "O": 0.099}, "rms_displacement_along_one_axis_at_0_K_Å": {"Li": 0.097, "Cd": 0.038, "P": 0.042, "O": 0.059}, "rms_displacement_by_axis_at_298_K_Å": {"Li": {"a": 0.147, "b": 0.157, "c": 0.143}, "Cd": {"a": 0.086, "b": 0.093, "c": 0.082}, "P": {"a": 0.079, "b": 0.075, "c": 0.08}, "O": {"a": 0.101, "b": 0.094, "c": 0.103}}}, "structure": {"cell": {"a": 10.711, "b": 4.8, "c": 6.305}, "sites": [["Li", "4a", 0.0066, 0.0278, 0], ["Cd", "4a", 0.2166, 0.5489, 0.2638], ["P", "4a", 0.0874, 0.6082, 0.7682], ["O", "4a", 0.0462, 0.2706, 0.2658], ["O", "4a", 0.0917, 0.291, 0.7742], ["O", "4a", 0.1541, 0.7445, 0.9621], ["O", "4a", 0.1542, 0.7349, 0.5707]], "relaxed_in": "r²SCAN", "starting_structure": "a measured one from the Crystallography Open Database"}, "ground_state": {"method": "r²SCAN", "program": "dft", "energy_above_hull_meV_per_atom": 0, "magnetic_order": "none"}, "notes_on_the_results": {"notes": ["The zone's boundary is listed only where a wave doubles the cell. The softest mode there has 53% of its kinetic energy on Cd, 30% on O and 15% on P."]}, "run_times": {"this_property": ["r²SCAN single point, 43 runs (28 atoms, 32 k-points): 29 to 57 s each on 4 vCPUs (Intel Xeon), summing to 32 min.", "r²SCAN single point, 232 runs: from 9 s (56 atoms, 16 k-points) to 91 s (112 atoms, 8 k-points) on 16 vCPUs, summing to 2.2 h.", "r²SCAN DFPT permittivity and Born charges with their ground state (28 atoms, 36 k-points, further k-points of its own for the field's response): 15 s on 16 vCPUs (AMD EPYC).", "phonopy, phonon spectrum and thermal properties from given force constants (28 atoms): 11 s on 4 vCPUs (Intel Xeon).", "phonopy, phonon density of states from given force constants (28 atoms): 2 s on 4 vCPUs (Intel Xeon).", "phonopy, phonon dispersion from given force constants (28 atoms): 2 s on 4 vCPUs (Intel Xeon).", "Together these used 38 vCPU-hours."]}}